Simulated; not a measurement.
{"formula": "LaAg2SnSi", "space_group": "I4mm", "property": "plasma frequency and Fermi velocity", "method": {"name": "r²SCAN", "program": "The DFT code and BoltzTraP2 26.3.1", "known_error": "In our tests on 28 metals, its plasma frequencies missed the measured ones by 13% in the median and were mostly too high, most of all in the magnets Fe and FeSn, at 1.7 and 2.6 times the measured."}, "notes": ["BoltzTraP2 interpolated the bands from 180 irreducible k-points. The sums over the Fermi surface are at 300 K, without spin–orbit coupling. The plasma frequency is Drude's, unscreened. All electrons are taken to have one mean free path λ, which isn't calculated. Correlations that make electrons heavier are left out."], "values": {"plasma_frequency_eV": 4.07, "rms_fermi_velocity_1e5_m_per_s": 7.6, "resistivity_times_mean_free_path_1e-16_ohm_m2": 23.4, "lowest_plasma_frequency_eV": 3.69, "highest_plasma_frequency_eV": 4.25, "resistivity_times_mean_free_path_along_best_axis_1e-16_ohm_m2": 23.2, "resistivity_times_mean_free_path_along_worst_axis_1e-16_ohm_m2": 23.7}, "structure": {"cell": {"a": 4.429, "c": 11.287}, "sites": [["La", "2a", 0, 0, 0], ["Ag", "4b", 0, 0.5, 0.2303], ["Sn", "2a", 0, 0, 0.3816], ["Si", "2a", 0, 0, 0.611]], "relaxed_in": "r²SCAN", "starting_structure": "a calculated one from the Open Quantum Materials Database"}, "ground_state": {"method": "r²SCAN", "program": "dft", "energy_above_hull_meV_per_atom": 22, "magnetic_order": "none"}, "notes_on_the_results": {"notes": ["The plasma frequency is 4.25 eV in the ab plane and 3.69 along c, with a root mean square of 4.07. On their own k-mesh, these sums have 0.24 states per eV and atom at the Fermi level.", "The resistivity times λ is 23.2 × 10⁻¹⁶ Ω m² in the ab plane and 23.7 along c, with a harmonic mean of 23.4."]}, "run_times": {"this_property": ["r²SCAN single point with band energies, 3 runs (5 atoms, 400 k-points): from 12 s (bands at 87 k-points) to 36 s (bands at 320 k-points) on 4 vCPUs (AMD EPYC), summing to 66 s.", "BoltzTraP2, band interpolation and Boltzmann transport, 2 runs (5 atoms, 3 bands): 10 s (87 irreducible k-points) and 11 s (180 irreducible k-points) on 4 vCPUs (AMD EPYC).", "Together these used 5.8 vCPU-minutes."]}}